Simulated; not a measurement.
{"subject": "Diffusion of one Co adatom at a close-packed step of Pd(100)", "series": ["Adatoms at a close-packed step of Pd(100), in which the adatom changes", "Co adatoms at a close-packed step of metals' fcc (100) faces, in which the substrate's metal changes"], "substrate": "The cell has Pd₈₀ and one adatom, in 10.96 × 12.56 Å at 84°, and is 23.5 Å high. It was cut from the fcc crystal (a = 3.875 Å in PBEsol), with close-packed rows along x, and its lowest 40 atoms are held. The slab is the vicinal (9 1 1) face, whose straight steps have no kinks and lie only four or five rows apart. The clean slab was relaxed in each semilocal method, also from one random shake, which found nothing lower by over 0.02 eV. No other reconstruction was tried, whatever the real face does.", "method": {"PBEsol": "Plane-wave PAW in the DFT code, with a cutoff of 420 eV (the middle of a smooth one), 3 × 3 k-points centred on Γ, Gaussian smearing of 0.15 eV extrapolated to zero, and a dipole correction. Spin is collinear, with a free moment. Each site and saddle is converged to 0.03 eV/Å on DFT's own forces, and each saddle's DFT curvature along its path is negative or nearly zero, unless a doubt says otherwise. Forces had an SCF tolerance of 1e-6 eV an atom, which is looser than the default. Each energy had the default, and the program's search for lower electronic states. In a magnetic slab that search keeps the order of the slab's moments.", "r²SCAN+rVV10": "Converged in the same way at its own lattice constant (+0.4%), with a cutoff of 510 eV. Its points began at PBEsol's, and it had no search of its own for other sites or paths.", "RPBE": "Converged in the same way at its own lattice constant (+2.7%), with a cutoff of 420 eV. Its points began at PBEsol's, and it had no search of its own for other sites or paths.", "search": "The learned potential PET-OMat-S v1.0.0, corrected to this case's 30 PBEsol points, proposed the structures. From 20 unlike places it found 4 sites and traced 6 paths between sites, and 1 exchange with one surface atom, of which DFT followed the lowest if it came within about 0.6 eV of the hops. Every energy here is DFT's, but which sites a saddle joins, and the stability of each point in other directions, rest on that corrected potential.", "left_out": "The energies have no zero-point or thermal part, and no spin–orbit coupling. The cell is neutral, and the surface has no defects but those named."}, "known_errors": ["Against 5 measured barriers along steps, r²SCAN+rVV10's median error is 35% (0.27 eV), and against 10 measured Ehrlich–Schwoebel barriers it is 0.15 eV (120% of their mean size), with 0.68 eV the worst. PBEsol's are 39% and 136%, and RPBE's 30% and 98%. Always guessing the median measured value would err by 18% and 0.05 eV (44%), so both miss our marks. It was noticed afterwards that one measured descent probably counts from a trap at the step's brink. Counted so, r²SCAN+rVV10's median error falls to 0.10 eV (85%), which still misses. Real steps have kinks, at which descent can be easier. On flat faces, mostly of metals, r²SCAN+rVV10's barriers have a median error of 26% against 87 measurements, which misses our mark of 20%.", "Against 26 measured adsorption energies of metal atoms, nearly all on metals, r²SCAN+rVV10's median error is 26% (0.53 eV; always guessing the measured median gives 15%), and it binds too strongly in 21. That misses our mark of 10%.", "A harder search from other starts, begun on another potential, was made for 7 random cases of this sort (1 slower one had not ended, and may do worse). It changed none of 27 barriers by over 0.03 eV, and 1 more had a value in only one of the searches. Rearranged structures are only met by chance, and it met one over 0.1 eV below the usual search's lowest in none of those cases.", "In 4 random cases at steps, one more layer with a finer k-mesh and more vacuum changed barriers by a mean of 0.02 eV (4% of their mean size) and at most 0.05 eV, and adsorption energies by a mean of 0.01 eV (1% or less of their mean size) and at most 0.01 eV. It changed one case's Ehrlich–Schwoebel barriers by more, from +0.09 to -0.06 eV by a hop, and from -0.07 to -0.16 by exchange. Wider terraces weren't tried. "], "meanings": "An adsorption energy is from the clean slab and the free atom, and is negative where the atom binds. The terrace's hop runs along the step, between the first and second rows behind the edge's own. A barrier for descending counts from the lowest site at the brink, or from the terrace's if the brink has none. An Ehrlich–Schwoebel barrier is the descent's saddle less that of the terrace's hop. In an exchange the adatom takes the place of an atom of the edge, and pushes it out to the step's foot. Exchange on the terrace and along the foot isn't covered, though on some (100) faces it is the terrace's easier move.", "doubts": ["Some of these results are doubtful; see the notes after them."], "energies_eV": {"barrier for hopping on the terrace": {"PBEsol": 1.073, "r²SCAN+rVV10": 0.938, "RPBE": 0.913}, "barrier for hopping along the step's foot": {"PBEsol": 0.738, "r²SCAN+rVV10": 0.61, "RPBE": 0.616}, "barrier for descending by a hop": {"PBEsol": 1.262, "r²SCAN+rVV10": 1.197, "RPBE": 1.089}, "Ehrlich–Schwoebel barrier, by a hop": {"PBEsol": 0.27, "r²SCAN+rVV10": 0.383, "RPBE": 0.252}, "barrier for descending by exchange": {"PBEsol": 0.393, "r²SCAN+rVV10": 0.522, "RPBE": 0.347}, "Ehrlich–Schwoebel barrier, by exchange": {"PBEsol": -0.598, "r²SCAN+rVV10": -0.293, "RPBE": -0.49}, "energy at the step's foot, from the terrace": {"PBEsol": -0.392, "r²SCAN+rVV10": -0.342, "RPBE": -0.296}, "adsorption energy at the step's foot": {"PBEsol": -5.116, "r²SCAN+rVV10": -4.668, "RPBE": -3.839}}, "agreement_between_methods": ["The barrier for hopping along the step's foot spans 0.128 eV among these 3 methods, or 20% of their mean size.", "The adsorption energy at the step's foot spans 1.277 eV among these 3 methods, or 28% of their mean size.", "Of descent by a hop and descent by exchange, descent by exchange is lower in PBEsol, r²SCAN+rVV10 and RPBE.", "They agree on the sign of each energy that more than one of them gives."], "rates_per_second": {"about": "At 25, 100, 250 and 400 °C, for crossing one copy of that saddle from the site that its barrier counts from, by transition-state theory with no tunnelling or recrossing. Every method takes PBEsol's prefactors, which treat the adatom alone, on a held slab, as a quantum harmonic oscillator. The prefactors haven't been checked against measurements, and an error of 0.1 eV in a barrier changes a rate 49-fold at 25 °C and 5.6-fold at 400 °C.", "hopping on the terrace": {"prefactor": "4.2e12, 4.2e12, 4.2e12, 4.2e12 (from vibrations of 5.1, 5.1 and 5.5 THz at the site, and 5.5 and 6.2 THz across the saddle)", "PBEsol": "3.1e-6, 1.4e-2, 1.9e2, 3.9e4", "r²SCAN+rVV10": "5.9e-4, 9.0e-1, 3.8e3, 4.0e5", "RPBE": "1.6e-3, 2.0e0, 6.7e3, 6.1e5", "fastest_over_slowest": "5.1e2, 1.4e2, 35, 16"}, "hopping along the step's foot": {"prefactor": "5.8e12, 5.8e12, 5.7e12, 5.7e12 (from vibrations of 4.7, 4.9 and 5.7 THz at the site, and 3.6 and 6.6 THz across the saddle)", "PBEsol": "1.9e0, 6.2e2, 4.4e5, 1.7e7", "r²SCAN+rVV10": "2.8e2, 3.3e4, 7.6e6, 1.5e8", "RPBE": "2.2e2, 2.8e4, 6.7e6, 1.4e8", "fastest_over_slowest": "1.5e2, 54, 17, 9.1"}, "descending by a hop": {"prefactor": "4.2e12, 4.2e12, 4.2e12, 4.2e12 (from vibrations of 4.9, 5.2 and 5.6 THz at the site, and 5.4 and 6.5 THz across the saddle)", "PBEsol": "2.0e-9, 3.8e-5, 2.9e0, 1.5e3", "r²SCAN+rVV10": "2.5e-8, 2.9e-4, 1.2e1, 4.6e3", "RPBE": "1.7e-6, 8.3e-3, 1.4e2, 2.9e4", "fastest_over_slowest": "8.4e2, 2.2e2, 46, 20"}, "descending by exchange": {"prefactor": "4.2e12, 4.2e12, 4.2e12, 4.2e12 (assumed to be that for hopping on the terrace, so these rates may be tenfold off or more)", "PBEsol": "9.6e5, 2.1e7, 6.8e8, 4.8e9", "r²SCAN+rVV10": "6.3e3, 3.7e5, 3.9e7, 5.1e8", "RPBE": "5.7e6, 8.6e7, 1.9e9, 1.1e10", "fastest_over_slowest": "9.1e2, 2.3e2, 49, 20"}}, "sites_and_saddles_in_PBEsol": {"terrace site": {"nearest_neighbours_A": "4 Pd at 2.39", "distance_beyond_the_edge's_row_A": -4.04, "height_over_the_edge's_row_A": 1.43, "most_displaced_atom_of_the_slab": "Pd, by 0.09 Å", "adatom's_Bader_charge_e": 0.42, "adatom's_Hirshfeld_moment_muB": 2.34, "cell's_moment_muB": 7.72, "change_in_the_work_function_eV": -0.18, "atoms_around_the_adatom_A": "Co 0.00 0.00 0.00; Pd -1.42 -1.20 -1.49; Pd 1.42 -1.20 -1.49; Pd -1.42 1.59 -1.09; Pd 1.42 1.59 -1.09; Pd 0.00 0.48 -3.18"}, "saddle on the terrace": {"energy_over_the_terrace_site_eV": 1.073, "nearest_neighbours_A": "1 Pd at 2.26, 1 Pd at 2.27", "distance_beyond_the_edge's_row_A": -4.02, "height_over_the_edge's_row_A": 1.69, "most_displaced_atom_of_the_slab": "Pd, by 0.19 Å", "adatom's_Bader_charge_e": 0.39, "adatom's_Hirshfeld_moment_muB": 2.33, "cell's_moment_muB": 6.62, "change_in_the_work_function_eV": -0.28, "adatom's_rough_share_of_the_motion_along_the_path": 0.94, "atoms_around_the_adatom_A": "Co 0.00 0.00 0.00; Pd 0.00 -1.28 -1.87; Pd 0.00 1.77 -1.41; Pd -2.72 -1.11 -1.75; Pd 2.72 1.57 -1.36; Pd -2.72 1.58 -1.36; Pd 2.72 -1.13 -1.76; Pd -1.36 0.52 -3.45; Pd 1.36 0.51 -3.45"}, "site at the brink": {"energy_over_the_terrace_site_eV": 0.081, "nearest_neighbours_A": "3 Pd at 2.39, 1 Pd at 2.40", "distance_beyond_the_edge's_row_A": -1.32, "height_over_the_edge's_row_A": 1.41, "most_displaced_atom_of_the_slab": "Pd, by 0.09 Å", "adatom's_Bader_charge_e": 0.4, "adatom's_Hirshfeld_moment_muB": 2.33, "cell's_moment_muB": 7.98, "change_in_the_work_function_eV": -0.19, "atoms_around_the_adatom_A": "Co 0.00 0.00 0.00; Pd 1.42 -1.19 -1.50; Pd -1.42 -1.19 -1.50; Pd -1.42 1.56 -1.14; Pd 1.42 1.56 -1.14; Pd 0.00 0.52 -3.19"}, "saddle of the descent by a hop": {"energy_over_the_terrace_site_eV": 1.343, "nearest_neighbours_A": "2 Pd at 2.27", "distance_beyond_the_edge's_row_A": 0.65, "height_over_the_edge's_row_A": 1.61, "most_displaced_atom_of_the_slab": "Pd, by 0.13 Å", "adatom's_Bader_charge_e": 0.36, "adatom's_Hirshfeld_moment_muB": 2.4, "cell's_moment_muB": 6.53, "change_in_the_work_function_eV": -0.37, "adatom's_rough_share_of_the_motion_along_the_path": 0.98, "atoms_around_the_adatom_A": "Co 0.00 0.00 0.00; Pd 1.50 -0.39 -1.66; Pd -1.50 -0.39 -1.66; Pd 0.00 1.38 -3.13; Pd 1.37 -3.06 -2.04; Pd -1.38 -3.06 -2.04; Pd 0.00 -1.38 -3.70"}, "saddle of the descent by exchange": {"energy_over_the_terrace_site_eV": 0.475, "nearest_neighbours_A": "2 Pd at 2.28, 1 Pd at 2.36, 1 Pd at 2.43, 1 Pd at 2.52", "distance_beyond_the_edge's_row_A": -1.02, "height_over_the_edge's_row_A": 0.54, "most_displaced_atom_of_the_slab": "Pd, by 1.04 Å, with its neighbours 1 Co at 2.28, 1 Pd at 2.55, 1 Pd at 2.66, 1 Pd at 2.70 Å", "adatom's_Bader_charge_e": 0.43, "adatom's_Hirshfeld_moment_muB": 2.21, "cell's_moment_muB": 7.96, "change_in_the_work_function_eV": -0.04, "adatom's_rough_share_of_the_motion_along_the_path": 0.48, "atoms_around_the_adatom_A": "Co 0.00 0.00 0.00; Pd -1.09 2.00 0.09; Pd -1.05 -1.92 -0.65; Pd 2.02 1.18 -0.31; Pd 0.50 0.09 -2.37; Pd 1.85 -1.58 -0.66; Pd -2.15 0.09 -2.28; Pd 0.51 2.81 -1.87; Pd -3.61 1.14 -0.35; Pd 0.47 -2.64 -2.79; Pd 3.25 0.09 -2.42; Pd -3.69 -1.57 -0.72; Pd -2.28 2.88 -1.99"}, "site at the step's foot": {"energy_over_the_terrace_site_eV": -0.392, "nearest_neighbours_A": "2 Pd at 2.40, 2 Pd at 2.47, 1 Pd at 2.62", "distance_beyond_the_edge's_row_A": 2.72, "height_over_the_edge's_row_A": -0.35, "most_displaced_atom_of_the_slab": "Pd, by 0.13 Å", "adatom's_Bader_charge_e": 0.44, "adatom's_Hirshfeld_moment_muB": 2.32, "cell's_moment_muB": 8.46, "change_in_the_work_function_eV": -0.09, "atoms_around_the_adatom_A": "Co 0.00 0.00 0.00; Pd 1.45 -1.00 -1.63; Pd -1.45 -1.00 -1.63; Pd -1.38 1.69 -1.15; Pd 1.38 1.70 -1.14; Pd 0.00 -2.62 -0.05; Pd 0.00 0.61 -3.31; Pd 2.75 -2.76 -0.05; Pd -2.75 -2.76 -0.05"}, "saddle along the step's foot": {"energy_over_the_terrace_site_eV": 0.346, "nearest_neighbours_A": "1 Pd at 2.29, 1 Pd at 2.54, 2 Pd at 2.56", "distance_beyond_the_edge's_row_A": 2.28, "height_over_the_edge's_row_A": 0.11, "most_displaced_atom_of_the_slab": "Pd, by 0.27 Å", "adatom's_Bader_charge_e": 0.43, "adatom's_Hirshfeld_moment_muB": 2.32, "cell's_moment_muB": 7.48, "change_in_the_work_function_eV": -0.12, "adatom's_rough_share_of_the_motion_along_the_path": 0.9, "atoms_around_the_adatom_A": "Co 0.00 0.00 0.00; Pd -0.02 -0.54 -2.22; Pd 1.34 -2.12 -0.41; Pd -1.38 -2.12 -0.41; Pd -0.02 2.10 -1.47; Pd 2.72 -0.43 -1.95; Pd -2.77 -0.43 -1.95; Pd 2.71 2.22 -1.58; Pd -2.75 2.22 -1.58; Pd -0.02 -3.24 -2.49; Pd 1.36 1.15 -3.73; Pd -1.41 1.14 -3.73"}}, "clean_surface": {"work_function_eV": {"PBEsol": 5.15, "r²SCAN+rVV10": 5.07, "RPBE": 4.82}, "largest_Hirshfeld_moment_of_an_atom_muB": {"PBEsol": 0.0, "r²SCAN+rVV10": 0.48, "RPBE": 0.33}}, "free_atom": {"moment_muB": {"PBEsol": 3.0, "r²SCAN+rVV10": 3.0, "RPBE": 3.0}}, "notes_on_the_results": {"doubts": ["The clean slab is magnetic in r²SCAN+rVV10 (up to 0.48 μB on an atom) and RPBE (up to 0.33 μB on an atom), but not in PBEsol. That magnetism may be an error of the functional, which its values then carry."]}, "run_times": ["r²SCAN+rVV10 relaxation of a bulk metal in the DFT code (1 atoms): 9 s on 8 vCPUs (AMD EPYC).", "r²SCAN+rVV10 relaxation of a clean slab (80 atoms): 90 s on one H100.", "PBEsol relaxation of a bulk metal in the DFT code (1 atoms): 7 s on 8 vCPUs (AMD EPYC).", "PBEsol relaxation of a clean slab, 2 runs (80 atoms): 15 to 28 s each on one H100.", "search for sites and paths on the learned potential PET-OMat-S v1.0.0 (81 atoms): 260 s on 8 vCPUs (AMD EPYC).", "PBEsol single points that steer the search in the DFT code, 7 runs (81 atoms): 20 to 30 s each on one H100.", "search for sites and paths on the learned potential PET-OMat-S v1.0.0, corrected to the DFT points so far, 3 runs (81 atoms): 184 to 268 s each on 8 vCPUs (AMD EPYC).", "PBEsol points that settle a minimum, and its search for lower states, in the DFT code, 3 runs (81 atoms): 32 to 37 s each on one H100.", "PBEsol points that settle a saddle, and its search for lower states, in the DFT code, 4 runs (81 atoms): 45 to 61 s each on one H100.", "PBEsol single point of a clean slab, with the search for lower states, in the DFT code (80 atoms): 31 s on one H100.", "PBEsol states of a free atom in the DFT code (1 atoms): 26 s on 8 vCPUs (AMD EPYC).", "PBEsol single points for the adatom's vibrations in the DFT code, 6 runs (81 atoms): 33 to 78 s each on one H100.", "r²SCAN+rVV10 single point of a clean slab, with the search for lower states, in the DFT code (80 atoms): 32 s on one H100.", "r²SCAN+rVV10 states of a free atom in the DFT code (1 atoms): 152 s on 8 vCPUs (AMD EPYC).", "r²SCAN+rVV10 points that settle a minimum, and its search for lower states, in the DFT code, 3 runs (81 atoms): 55 to 92 s each on one H100.", "r²SCAN+rVV10 points that settle a saddle, and its search for lower states, in the DFT code, 4 runs (81 atoms): 91 to 200 s each on one H100.", "RPBE relaxation of a bulk metal in the DFT code (1 atoms): 12 s on 8 vCPUs (AMD EPYC).", "RPBE relaxation of a clean slab, 2 runs (80 atoms): 16 to 27 s each on one H100.", "RPBE single point of a clean slab, with the search for lower states, in the DFT code (80 atoms): 23 s on one H100.", "RPBE states of a free atom in the DFT code (1 atoms): 30 s on 8 vCPUs (AMD EPYC).", "RPBE points that settle a minimum, and its search for lower states, in the DFT code, 3 runs (81 atoms): 37 to 40 s each on one H100.", "RPBE points that settle a saddle, and its search for lower states, in the DFT code, 4 runs (81 atoms): 54 to 96 s each on one H100."]}